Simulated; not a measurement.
{"material": "amorphous SiO₂/largely crystalline HfO₂ with an oxide layer of Hg", "family": "dipole layers between amorphous silica and largely crystalline hafnia", "design": {"dopant": "Hg", "codopant": null, "share": 50}, "added_cations_1e14_per_cm2": {"Hg": 7.26}, "method": "Learned potentials made this structure. NEP89 quenched the two films, and PET-MAD relaxed them, and then, with every mass set to 25 u, melted the middle of the stack at 5000 K, held it at 3200 K for 4.5 ps, cooled it to 1400 K in 9 ps and then to 100 K, and relaxed it. r²SCAN at 500 eV (PAW, Γ point, dipole correction) then relaxed it for up to 12 steps, towards 0.12 eV/Å. Atoms tagged 0 stayed where the potentials put them, and those tagged 2 moved as one body. The undoped stacks' and crystalline oxides' values were calculated beforehand in the DFT code, with the same PAW files. A threshold shift is the vacuum step of a blank, which is the same stack with a layer of HfO₂, less this stack's.", "check_against_measurements": "This method missed its check: for six elements, differences between mean shifts were 0.32 V off, where 0.25 was allowed and predicting no change gives 0.44. That supports a large change's direction, and not its size. The other quantities are unchecked. No measured shift was compared for Hg.", "limits": "There is no silicon channel, gate metal or fixed charge, and the layer was put at the interface by hand. The potentials have no explicit long-range electrostatics. PET-MAD's energies favour large dipoles more than r²SCAN's do, so it probably exaggerates differences between layers. The slab's free faces can set its gap. The melt's height is fixed by an assumed volume for each oxide, which the added thickness mostly repeats.", "note": "This is one small glass. Its step scatters from glass to glass by 0.6 to 1.2 V, depending on the layer, so only the mean of many is a prediction. A state's shares are as the DFT code divides it among the atoms, and another division would give other shares.", "zero_of_the_shifts": "The blank only adds HfO₂ to HfO₂, which should shift nothing, yet its vacuum step lies 0.26 ± 0.05 V from that of the stack with no layer, for an unknown cause. So the zero of these shifts is unsure by about that much, and those from the blank were mostly more negative than the measured ones.", "r2SCAN": {"vacuum_step_hafnia_less_silica_eV": 0.32, "slab_gap_eV": 1.08, "highest_filled_state_shares": {"O": 0.95, "Si": 0.0, "Hf": 0.05, "Hg": 0.0}, "lowest_empty_state_shares": {"O": 0.52, "Si": 0.02, "Hf": 0.02, "Hg": 0.44}, "threshold_shift_V": -1.743, "largest_force_left_eV_per_angstrom": 0.945, "dopants": {"Hg": {"effective_coordination_number": 2.45, "oxygen_bond_angstrom": 2.081, "share_of_its_oxygens_on_Si": 0.41, "share_of_its_oxygens_on_Hf": 0.71}}, "Si_O_Si_bridges": 43, "oxygens_on_one_Si": 10, "O_O_bonds": 0}, "structure_from_the_learned_potentials": {"cell_angstrom": [10.5, 10.5, 29.0], "elements": "O O Si O O O O O O Si Si O Si Si Si O O O Si O O O Si O O O Si Si O O Si O O O Si O Si O O Si O O O O O Si O Si O Si Si O O Si Si Si O O O O O Si O O O O Si Si O O O O Hf Hf O Hf O O Hf O Hf O O Hf Hf O Hf O Hf O O O O O O Hf O O O O O Hf O Hf O O Hf Hf O O Hf O O O O O O O O O Hf O O O O Hf O O Hf Hf Hf O O Hf O Hf Hf O O O O O Hf O Hg Hg O O Hg O Hg O Hg Hg O Hg Hg O O O", "tags": "1000010001111101010001000001111010010001110111011001110010010001001010101112121211112221212222111111221111212121222121221211221211112222222211221111111111111111", "positions_angstrom": [[5.266, 4.371, 10.079], [2.27, 1.735, 8.304], [4.449, 5.534, 6.107], [8.019, 7.15, 5.114], [8.524, 3.012, 6.338], [10.033, 5.588, 10.278], [5.318, 6.712, 5.366], [0.569, 9.319, 8.554], [6.514, 10.289, 7.604], [3.04, 0.808, 9.411], [2.791, 7.544, 11.901], [5.811, 8.751, 9.651], [8.068, 2.548, 11.726], [1.373, 10.431, 11.951], [6.81, 8.898, 8.422], [5.285, 6.906, 14.435], [5.598, 1.404, 5.741], [8.336, 9.03, 9.058], [6.651, 0.181, 6.006], [6.735, 7.722, 7.312], [9.37, 0.597, 7.758], [1.534, 0.696, 13.374], [8.494, 4.187, 7.451], [1.124, 5.967, 8.23], [9.398, 8.479, 6.805], [2.342, 7.92, 7.083], [1.857, 1.486, 6.716], [10.142, 3.94, 9.955], [4.561, 1.265, 9.747], [2.888, 6.571, 13.22], [7.598, 6.179, 16.849], [7.057, 4.287, 8.152], [4.058, 4.587, 14.848], [2.818, 5.676, 6.013], [5.484, 4.293, 8.496], [10.386, 10.442, 11.321], [4.62, 2.615, 6.239], [8.17, 0.663, 5.569], [8.886, 5.684, 7.035], [5.599, 8.835, 11.252], [1.918, 8.872, 12.174], [6.996, 8.345, 11.943], [1.88, 10.378, 6.484], [4.322, 7.916, 11.552], [9.463, 2.951, 11.011], [1.142, 5.708, 9.823], [4.791, 5.529, 7.702], [4.236, 5.803, 13.825], [5.33, 10.351, 11.78], [1.972, 9.331, 7.718], [1.638, 6.504, 6.763], [7.092, 1.566, 10.813], [8.506, 1.835, 13.104], [5.591, 4.04, 11.628], [9.27, 1.555, 6.434], [6.573, 7.714, 5.692], [2.078, 6.686, 10.692], [0.367, 1.914, 6.158], [4.869, 4.063, 5.507], [5.002, 2.552, 11.993], [4.868, 2.918, 7.841], [9.285, 6.987, 6.153], [3.149, 9.836, 8.71], [7.2, 3.933, 11.914], [9.59, 3.572, 8.479], [6.321, 9.27, 5.22], [5.478, 1.291, 11.064], [9.541, 9.507, 8.061], [2.281, 0.692, 10.824], [3.066, 2.214, 5.919], [1.299, 4.057, 10.021], [0.346, 6.641, 5.761], [4.485, 4.466, 19.816], [8.382, 9.639, 19.678], [3.078, 3.008, 19.99], [3.04, 0.675, 22.349], [6.56, 0.42, 20.211], [8.29, 9.767, 21.87], [3.256, 1.616, 18.682], [6.538, 7.362, 23.883], [8.23, 4.648, 19.732], [9.989, 0.519, 20.195], [9.482, 3.95, 18.156], [10.284, 7.038, 18.882], [10.039, 5.922, 22.36], [3.036, 4.548, 23.834], [8.293, 3.258, 23.456], [6.389, 5.371, 20.151], [4.791, 8.51, 23.454], [5.085, 2.958, 18.482], [1.291, 7.039, 22.068], [4.788, 1.793, 22.063], [4.79, 7.041, 22.065], [3.038, 9.799, 23.817], [3.26, 2.396, 16.647], [6.638, 1.582, 18.445], [4.894, 0.345, 18.283], [1.487, 0.694, 18.27], [7.591, 2.827, 19.556], [3.084, 0.066, 20.174], [10.038, 7.361, 23.883], [3.04, 5.922, 22.36], [7.003, 7.635, 16.394], [1.118, 9.839, 19.778], [1.63, 8.071, 18.957], [6.436, 5.09, 16.791], [6.539, 5.925, 22.357], [4.948, 8.089, 16.196], [10.044, 2.108, 23.876], [3.22, 7.211, 16.172], [8.29, 8.512, 23.455], [9.701, 8.842, 17.935], [8.295, 4.517, 21.877], [1.294, 1.792, 22.058], [1.285, 9.764, 21.87], [6.789, 8.453, 19.654], [6.542, 9.804, 23.826], [3.92, 5.036, 17.836], [4.795, 9.765, 21.871], [10.044, 4.551, 23.834], [2.868, 6.725, 18.096], [3.04, 2.105, 23.883], [9.45, 8.184, 13.947], [8.796, 5.714, 15.802], [4.785, 4.515, 21.877], [4.789, 3.258, 23.458], [4.974, 5.21, 12.497], [6.54, 4.551, 23.828], [4.862, 3.846, 16.554], [5.094, 9.419, 19.751], [10.291, 4.503, 16.466], [10.081, 2.627, 15.849], [8.288, 7.041, 22.066], [10.042, 0.673, 22.35], [6.54, 2.111, 23.879], [1.29, 8.508, 23.454], [6.54, 0.676, 22.351], [3.042, 7.359, 23.886], [10.039, 9.802, 23.825], [8.291, 1.792, 22.063], [9.939, 5.692, 20.272], [9.967, 8.46, 20.268], [1.292, 3.257, 23.456], [1.29, 4.513, 21.875], [0.109, 6.428, 13.853], [3.884, 0.775, 15.629], [3.23, 5.996, 20.106], [8.365, 6.309, 18.281], [10.008, 1.69, 17.925], [0.71, 4.585, 14.47], [0.94, 2.602, 13.799], [4.441, 8.139, 18.236], [7.569, 2.093, 14.847], [9.581, 8.761, 15.955], [8.127, 0.351, 17.992], [7.358, 7.358, 13.977], [8.734, 9.434, 11.685], [4.848, 9.655, 15.07], [6.344, 2.287, 16.394], [0.958, 5.926, 17.512]]}, "structure_after_r2SCAN": {"cell_angstrom": [10.5, 10.5, 29.0], "elements": "O O Si O O O O O O Si Si O Si Si Si O O O Si O O O Si O O O Si Si O O Si O O O Si O Si O O Si O O O O O Si O Si O Si Si O O Si Si Si O O O O O Si O O O O Si Si O O O O Hf Hf O Hf O O Hf O Hf O O Hf Hf O Hf O Hf O O O O O O Hf O O O O O Hf O Hf O O Hf Hf O O Hf O O O O O O O O O Hf O O O O Hf O O Hf Hf Hf O O Hf O Hf Hf O O O O O Hf O Hg Hg O O Hg O Hg O Hg Hg O Hg Hg O O O", "tags": "1000010001111101010001000001111010010001110111011001110010010001001010101112121211112221212222111111221111212121222121221211221211112222222211221111111111111111", "positions_angstrom": [[5.213, 4.362, 10.067], [2.27, 1.735, 8.304], [4.449, 5.534, 6.107], [8.019, 7.15, 5.114], [8.524, 3.012, 6.338], [9.96, 5.598, 10.238], [5.318, 6.712, 5.366], [0.569, 9.319, 8.554], [6.514, 10.289, 7.604], [2.987, 0.793, 9.424], [2.658, 7.525, 11.847], [5.804, 8.73, 9.649], [7.926, 2.596, 11.763], [1.24, 10.389, 11.919], [6.81, 8.898, 8.422], [4.816, 6.759, 14.514], [5.598, 1.404, 5.741], [8.333, 9.031, 9.052], [6.651, 0.181, 6.006], [6.735, 7.722, 7.312], [9.37, 0.597, 7.758], [1.51, 0.65, 13.318], [8.494, 4.187, 7.451], [1.124, 5.967, 8.23], [9.398, 8.479, 6.805], [2.342, 7.92, 7.083], [1.857, 1.486, 6.716], [10.061, 3.94, 9.993], [4.485, 1.268, 9.782], [2.616, 6.489, 13.101], [6.85, 6.1, 16.869], [7.057, 4.287, 8.152], [3.607, 4.406, 14.704], [2.818, 5.676, 6.013], [5.484, 4.293, 8.496], [10.207, 10.448, 11.399], [4.62, 2.615, 6.239], [8.17, 0.663, 5.569], [8.886, 5.684, 7.035], [5.511, 8.804, 11.243], [1.739, 8.823, 12.086], [6.864, 8.262, 11.986], [1.88, 10.378, 6.484], [4.197, 7.937, 11.541], [9.328, 2.983, 11.048], [1.075, 5.685, 9.81], [4.791, 5.529, 7.702], [3.876, 5.659, 13.764], [5.299, 10.331, 11.768], [1.972, 9.331, 7.718], [1.638, 6.504, 6.763], [7.0, 1.622, 10.794], [8.2, 1.857, 13.16], [5.463, 4.037, 11.635], [9.27, 1.555, 6.434], [6.573, 7.714, 5.692], [2.03, 6.699, 10.586], [0.367, 1.914, 6.158], [4.869, 4.063, 5.507], [4.915, 2.536, 12.012], [4.868, 2.918, 7.841], [9.285, 6.987, 6.153], [3.149, 9.836, 8.71], [7.068, 3.987, 11.935], [9.59, 3.572, 8.479], [6.321, 9.27, 5.22], [5.417, 1.29, 11.083], [9.541, 9.507, 8.061], [2.131, 0.636, 10.771], [3.066, 2.214, 5.919], [1.217, 4.044, 10.056], [0.346, 6.641, 5.761], [3.675, 4.255, 19.761], [7.581, 9.452, 19.633], [2.27, 2.802, 19.872], [2.227, 0.476, 22.296], [5.76, 0.266, 20.143], [7.477, 9.567, 21.817], [2.492, 1.414, 18.577], [5.726, 7.162, 23.831], [7.434, 4.478, 19.681], [9.188, 0.356, 20.137], [8.787, 3.81, 18.025], [9.57, 6.858, 18.948], [9.227, 5.723, 22.307], [2.223, 4.349, 23.781], [7.48, 3.059, 23.404], [5.596, 5.155, 20.082], [3.978, 8.31, 23.402], [4.362, 2.769, 18.428], [0.478, 6.839, 22.015], [3.976, 1.594, 22.011], [3.977, 6.842, 22.013], [2.225, 9.6, 23.764], [2.572, 2.234, 16.544], [5.904, 1.364, 18.352], [4.134, 0.137, 18.178], [0.662, 0.585, 18.218], [6.949, 2.627, 19.401], [2.298, -0.116, 20.082], [9.225, 7.162, 23.83], [2.227, 5.722, 22.308], [6.284, 7.572, 16.478], [0.331, 9.656, 19.716], [0.914, 7.889, 18.975], [5.712, 4.979, 16.864], [5.726, 5.726, 22.304], [4.24, 7.97, 16.176], [9.231, 1.909, 23.824], [2.553, 7.012, 16.102], [7.477, 8.313, 23.402], [9.063, 8.741, 18.035], [7.482, 4.318, 21.824], [0.481, 1.593, 22.005], [0.472, 9.565, 21.817], [5.991, 8.276, 19.624], [5.729, 9.605, 23.774], [3.132, 4.832, 17.765], [3.982, 9.566, 21.818], [9.232, 4.351, 23.782], [2.143, 6.565, 18.04], [2.227, 1.906, 23.831], [8.959, 8.248, 14.051], [8.003, 5.664, 15.748], [3.972, 4.315, 21.825], [3.976, 3.058, 23.406], [4.769, 5.175, 12.485], [5.727, 4.352, 23.776], [4.173, 3.699, 16.515], [4.305, 9.255, 19.709], [9.591, 4.548, 16.32], [9.399, 2.615, 15.74], [7.476, 6.842, 22.013], [9.229, 0.474, 22.298], [5.727, 1.912, 23.827], [0.477, 8.309, 23.402], [5.727, 0.476, 22.299], [2.229, 7.159, 23.833], [9.226, 9.603, 23.772], [7.478, 1.593, 22.011], [9.171, 5.449, 20.231], [9.182, 8.276, 20.292], [0.48, 3.058, 23.403], [0.477, 4.314, 21.822], [-0.321, 6.522, 14.097], [3.234, 0.627, 15.53], [2.436, 5.793, 20.033], [7.677, 6.167, 18.266], [9.374, 1.852, 18.388], [0.184, 4.696, 14.581], [0.222, 1.778, 14.438], [3.678, 7.966, 18.201], [6.998, 2.103, 14.797], [8.934, 8.774, 16.066], [7.338, 0.109, 17.912], [6.861, 7.259, 14.042], [8.608, 9.354, 11.8], [4.044, 9.434, 14.913], [5.668, 2.147, 16.288], [0.195, 5.862, 17.455]]}, "run_times": ["melt and quench of 2 cells with the learned potential PET-MAD, 64 runs (160 atoms): 2,447 to 7,797 s each on 4 vCPUs (AMD EPYC, Intel Xeon).", "r²SCAN relaxation, 121 runs (160 atoms): 114 to 1,939 s each on 16 vCPUs (AMD EPYC, Intel Xeon).", "HSE06 single point, 3 runs (160 atoms): 553 to 1,151 s each on 16 vCPUs (AMD EPYC, Intel Xeon)."]}